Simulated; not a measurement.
{"series": "X–H + H on an anion → bare X + H₂, in a cell of charge +1 (X is the site's own atom), at the dangling bond that H161 leaves in a stack of Si₃N₄ on the polar faces of Al₀.₂₅Ga₀.₇₅N, and in stacks of the same bonding, by the channel's share of Al", "what_changes": "the channel's share of Al", "about": "These values are gathered from the members' own records, and the series may have further members that aren't given here. A pair of members is compared in the methods that have both. The methods disagree on it if two put it in opposite orders, each by more than any stated margin, and it's otherwise too close to tell if one is within that margin. Signs are counted likewise. A percentage is null where the mean size is within the margin. Agreement between methods doesn't show that they're right.", "quantities": [{"quantity": "the barrier from the start, in eV", "methods_and_checks": [{"for": ["0%: a dangling bond on N, backed by three Ga, with GaN"], "about": "Plane-wave PAW DFT, with waves that fade out about a cutoff of 510 eV and end at 561, the one k-point (¼, ¼, ¼) and 0.01 eV of Gaussian smearing. A learned potential proposed each route, and r²SCAN and HSE06 each relaxed its ends and its elastic band, unless a member's note says otherwise. The other hybrids are single points on HSE06's path, and the other functionals on r²SCAN's. Each member has its own lowest route, so the partner atoms can differ, as well as what the series changes. A route has a start and an end. Each is this route's own local minimum, with the reactants or the products side by side, and their lowest form can lie well under it. A site alone was relaxed once from the clean stack's structure, with no search for lower forms. Against 10 measured activation energies of H₂'s reaction with dangling bonds and of the H's loss, with zero-point terms, HSE06 was 0.35 eV off on average (16% of their size). That missed our marks, but beat predicting no change between like cases. The others' mean misses were: HISS 0.36 eV (17%), r²SCAN 0.39 eV (18%). At the Si and Ge of a channel, its barriers counted from H₂ in the gas were on average 0.33 eV too low (21%), and its energies to free an H atom 0.48 eV too high (18%). Some of the measured barriers count from H₂ dissolved in the oxide, which could move that first error by 0.1 eV (6%) either way. Those are all in Si, SiGe, SiC or SiO₂, and no other material's, passivant's or step's energy was checked. For Si₃N₄ on the polar faces of GaN, the HSE06 barrier for holes from amorphous Si₃N₄ into GaN, at its (0001) face, is 0.10 eV (23%) over the median of 4 laboratories' measurements, which span 1.6 eV. For Si₃N₄ on the polar faces of GaN, the HSE06 barrier for holes from GaN into amorphous Si₃N₄, at its (000-1) face, is 0.51 eV (11% of the latter layer's calculated gap) under the median of 2 laboratories' measurements. At the nitride's K centre (a dangling bond on Si with three N behind it), HSE06 had the neutral's spin on that Si, as measured, at 6 of 6 sites, and the measured negative U at 2 of 6 sites (with no value at 1). The mean of its two levels was 1.22 eV too low (27% of the gap). This is no independent check. "}, {"for": ["25%: a dangling bond on N, backed by two Ga and one Al, with Al₀.₂₅Ga₀.₇₅N"], "about": "Plane-wave PAW DFT, with waves that fade out about a cutoff of 510 eV and end at 561, the one k-point (¼, ¼, ¼) and 0.01 eV of Gaussian smearing. A learned potential proposed each route, and r²SCAN and HSE06 each relaxed its ends and its elastic band, unless a member's note says otherwise. The other hybrids are single points on HSE06's path, and the other functionals on r²SCAN's. Each member has its own lowest route, so the partner atoms can differ, as well as what the series changes. A route has a start and an end. Each is this route's own local minimum, with the reactants or the products side by side, and their lowest form can lie well under it. A site alone was relaxed once from the clean stack's structure, with no search for lower forms. Against 10 measured activation energies of H₂'s reaction with dangling bonds and of the H's loss, with zero-point terms, HSE06 was 0.35 eV off on average (16% of their size). That missed our marks, but beat predicting no change between like cases. The others' mean misses were: HISS 0.36 eV (17%), r²SCAN 0.39 eV (18%). At the Si and Ge of a channel, its barriers counted from H₂ in the gas were on average 0.33 eV too low (21%), and its energies to free an H atom 0.48 eV too high (18%). Some of the measured barriers count from H₂ dissolved in the oxide, which could move that first error by 0.1 eV (6%) either way. Those are all in Si, SiGe, SiC or SiO₂, and no other material's, passivant's or step's energy was checked. For Si₃N₄ on the polar faces of Al₀.₂₅Ga₀.₇₅N, the HSE06 barrier for holes from Al₀.₂₅Ga₀.₇₅N into amorphous Si₃N₄, at its (0001) face, is 0.83 eV (19% of the latter layer's calculated gap) under one laboratory's measurement. For Si₃N₄ on the polar faces of Al₀.₂₅Ga₀.₇₅N, the HSE06 barrier for electrons from Al₀.₂₅Ga₀.₇₅N into amorphous Si₃N₄, at its (0001) face, is 0.70 eV (94%) over one laboratory's measurement. At the nitride's K centre (a dangling bond on Si with three N behind it), HSE06 had the neutral's spin on that Si, as measured, at 6 of 6 sites, and the measured negative U at 2 of 6 sites (with no value at 1). The mean of its two levels was 1.22 eV too low (27% of the gap). This is no independent check. "}], "members": [{"member": "0%: a dangling bond on N, backed by three Ga, with GaN", "note": "In HSE06 and r²SCAN the step between the relaxed ends differs from its name, as Si204–N237 also breaks and N14–Si204 also forms. In HSE06 and r²SCAN the end reacted as it relaxed, so it was relaxed again with N14–H293 and N7–H294 held apart, at about a learned potential's distance. It is no minimum, and energies that count from it depend on that distance. In HSE06 the end's H₂ is stretched, so it is bound to the site and not free. In HSE06 and r²SCAN the program warned that the band's barrier is doubtful. In HSE06 and r²SCAN no point of the path is higher than its end, which stands for the top. In HSE06 and r²SCAN the path from the end has to climb at least 1.46 eV out of a well past the top, which is more than its barrier. So no rate is given that way. In HSE06 and r²SCAN the path passes a well of at least 1.46 eV, so it is more than one step, and only one of its tops was climbed. In HSE06 the path dips at least 0.43 eV under its start on that side of the top, so the barrier from that dip is higher. In r²SCAN the path dips at least 0.45 eV under its start on that side of the top, so the barrier from that dip is higher.", "HSE06": 4.67, "HISS": 5.05, "r²SCAN": 4.08}, {"member": "25%: a dangling bond on N, backed by two Ga and one Al, with Al₀.₂₅Ga₀.₇₅N", "note": "In HSE06 and r²SCAN the step between the relaxed ends differs from its name, as Si204–N237 also breaks and N14–Si204 also forms. In HSE06 and r²SCAN the end reacted as it relaxed, so it was relaxed again with N14–H293 and N7–H294 held apart, at about a learned potential's distance. It is no minimum, and energies that count from it depend on that distance. In HSE06 the end's H₂ is stretched, so it is bound to the site and not free. In HSE06 and r²SCAN the program warned that the band's barrier is doubtful. In HSE06 and r²SCAN no point of the path is higher than its end, which stands for the top. In HSE06 the path from the end has to climb at least 1.44 eV out of a well past the top, which is more than its barrier. So no rate is given that way. In HSE06 the path passes a well of at least 1.44 eV, so it is more than one step, and only one of its tops was climbed. In HSE06 the path dips at least 0.45 eV under its start on that side of the top, so the barrier from that dip is higher. In r²SCAN the path from the end has to climb at least 1.31 eV out of a well past the top, which is more than its barrier. So no rate is given that way. In r²SCAN the path passes a well of at least 1.31 eV, so it is more than one step, and only one of its tops was climbed. In r²SCAN the path dips at least 0.46 eV under its start on that side of the top, so the barrier from that dip is higher.", "HSE06": 4.68, "HISS": 5.09, "r²SCAN": 4.03}], "agreement": {"margin": 0.05, "all methods": {"on_each_member's_sign": {"agree": 2, "disagree": 0}, "on_each_pair's_order": {"agree": 0, "disagree": 0, "too_close_to_tell": 1}}, "HISS against HSE06": {"on_each_member's_sign": {"agree": 2, "disagree": 0}, "on_each_pair's_order": {"agree": 0, "disagree": 0, "too_close_to_tell": 1}, "mean_difference": 0.395, "mean_absolute_difference_as_percent_of_the_mean_size": 8.4, "mean_absolute_difference_in_changes_between_members_as_percent_of_their_mean_size": null}, "r²SCAN against HSE06": {"on_each_member's_sign": {"agree": 2, "disagree": 0}, "on_each_pair's_order": {"agree": 0, "disagree": 0, "too_close_to_tell": 1}, "mean_difference": -0.62, "mean_absolute_difference_as_percent_of_the_mean_size": 13.3, "mean_absolute_difference_in_changes_between_members_as_percent_of_their_mean_size": null}}}, {"quantity": "the reverse barrier, in eV", "methods_and_checks": [{"for": ["0%: a dangling bond on N, backed by three Ga, with GaN"], "about": "Plane-wave PAW DFT, with waves that fade out about a cutoff of 510 eV and end at 561, the one k-point (¼, ¼, ¼) and 0.01 eV of Gaussian smearing. A learned potential proposed each route, and r²SCAN and HSE06 each relaxed its ends and its elastic band, unless a member's note says otherwise. The other hybrids are single points on HSE06's path, and the other functionals on r²SCAN's. Each member has its own lowest route, so the partner atoms can differ, as well as what the series changes. A route has a start and an end. Each is this route's own local minimum, with the reactants or the products side by side, and their lowest form can lie well under it. A site alone was relaxed once from the clean stack's structure, with no search for lower forms. Against 10 measured activation energies of H₂'s reaction with dangling bonds and of the H's loss, with zero-point terms, HSE06 was 0.35 eV off on average (16% of their size). That missed our marks, but beat predicting no change between like cases. The others' mean misses were: HISS 0.36 eV (17%), r²SCAN 0.39 eV (18%). At the Si and Ge of a channel, its barriers counted from H₂ in the gas were on average 0.33 eV too low (21%), and its energies to free an H atom 0.48 eV too high (18%). Some of the measured barriers count from H₂ dissolved in the oxide, which could move that first error by 0.1 eV (6%) either way. Those are all in Si, SiGe, SiC or SiO₂, and no other material's, passivant's or step's energy was checked. For Si₃N₄ on the polar faces of GaN, the HSE06 barrier for holes from amorphous Si₃N₄ into GaN, at its (0001) face, is 0.10 eV (23%) over the median of 4 laboratories' measurements, which span 1.6 eV. For Si₃N₄ on the polar faces of GaN, the HSE06 barrier for holes from GaN into amorphous Si₃N₄, at its (000-1) face, is 0.51 eV (11% of the latter layer's calculated gap) under the median of 2 laboratories' measurements. At the nitride's K centre (a dangling bond on Si with three N behind it), HSE06 had the neutral's spin on that Si, as measured, at 6 of 6 sites, and the measured negative U at 2 of 6 sites (with no value at 1). The mean of its two levels was 1.22 eV too low (27% of the gap). This is no independent check. "}, {"for": ["25%: a dangling bond on N, backed by two Ga and one Al, with Al₀.₂₅Ga₀.₇₅N"], "about": "Plane-wave PAW DFT, with waves that fade out about a cutoff of 510 eV and end at 561, the one k-point (¼, ¼, ¼) and 0.01 eV of Gaussian smearing. A learned potential proposed each route, and r²SCAN and HSE06 each relaxed its ends and its elastic band, unless a member's note says otherwise. The other hybrids are single points on HSE06's path, and the other functionals on r²SCAN's. Each member has its own lowest route, so the partner atoms can differ, as well as what the series changes. A route has a start and an end. Each is this route's own local minimum, with the reactants or the products side by side, and their lowest form can lie well under it. A site alone was relaxed once from the clean stack's structure, with no search for lower forms. Against 10 measured activation energies of H₂'s reaction with dangling bonds and of the H's loss, with zero-point terms, HSE06 was 0.35 eV off on average (16% of their size). That missed our marks, but beat predicting no change between like cases. The others' mean misses were: HISS 0.36 eV (17%), r²SCAN 0.39 eV (18%). At the Si and Ge of a channel, its barriers counted from H₂ in the gas were on average 0.33 eV too low (21%), and its energies to free an H atom 0.48 eV too high (18%). Some of the measured barriers count from H₂ dissolved in the oxide, which could move that first error by 0.1 eV (6%) either way. Those are all in Si, SiGe, SiC or SiO₂, and no other material's, passivant's or step's energy was checked. For Si₃N₄ on the polar faces of Al₀.₂₅Ga₀.₇₅N, the HSE06 barrier for holes from Al₀.₂₅Ga₀.₇₅N into amorphous Si₃N₄, at its (0001) face, is 0.83 eV (19% of the latter layer's calculated gap) under one laboratory's measurement. For Si₃N₄ on the polar faces of Al₀.₂₅Ga₀.₇₅N, the HSE06 barrier for electrons from Al₀.₂₅Ga₀.₇₅N into amorphous Si₃N₄, at its (0001) face, is 0.70 eV (94%) over one laboratory's measurement. At the nitride's K centre (a dangling bond on Si with three N behind it), HSE06 had the neutral's spin on that Si, as measured, at 6 of 6 sites, and the measured negative U at 2 of 6 sites (with no value at 1). The mean of its two levels was 1.22 eV too low (27% of the gap). This is no independent check. "}], "members": [{"member": "0%: a dangling bond on N, backed by three Ga, with GaN", "note": "In HSE06 and r²SCAN the step between the relaxed ends differs from its name, as Si204–N237 also breaks and N14–Si204 also forms. In HSE06 and r²SCAN the end reacted as it relaxed, so it was relaxed again with N14–H293 and N7–H294 held apart, at about a learned potential's distance. It is no minimum, and energies that count from it depend on that distance. In HSE06 the end's H₂ is stretched, so it is bound to the site and not free. In HSE06 and r²SCAN the program warned that the band's barrier is doubtful. In HSE06 and r²SCAN no point of the path is higher than its end, which stands for the top. In HSE06 and r²SCAN the path from the end has to climb at least 1.46 eV out of a well past the top, which is more than its barrier. So no rate is given that way. In HSE06 and r²SCAN the path passes a well of at least 1.46 eV, so it is more than one step, and only one of its tops was climbed. In HSE06 the path dips at least 0.43 eV under its start on that side of the top, so the barrier from that dip is higher. In r²SCAN the path dips at least 0.45 eV under its start on that side of the top, so the barrier from that dip is higher.", "HSE06": 0.0, "HISS": 0.0, "r²SCAN": 0.0}, {"member": "25%: a dangling bond on N, backed by two Ga and one Al, with Al₀.₂₅Ga₀.₇₅N", "note": "In HSE06 and r²SCAN the step between the relaxed ends differs from its name, as Si204–N237 also breaks and N14–Si204 also forms. In HSE06 and r²SCAN the end reacted as it relaxed, so it was relaxed again with N14–H293 and N7–H294 held apart, at about a learned potential's distance. It is no minimum, and energies that count from it depend on that distance. In HSE06 the end's H₂ is stretched, so it is bound to the site and not free. In HSE06 and r²SCAN the program warned that the band's barrier is doubtful. In HSE06 and r²SCAN no point of the path is higher than its end, which stands for the top. In HSE06 the path from the end has to climb at least 1.44 eV out of a well past the top, which is more than its barrier. So no rate is given that way. In HSE06 the path passes a well of at least 1.44 eV, so it is more than one step, and only one of its tops was climbed. In HSE06 the path dips at least 0.45 eV under its start on that side of the top, so the barrier from that dip is higher. In r²SCAN the path from the end has to climb at least 1.31 eV out of a well past the top, which is more than its barrier. So no rate is given that way. In r²SCAN the path passes a well of at least 1.31 eV, so it is more than one step, and only one of its tops was climbed. In r²SCAN the path dips at least 0.46 eV under its start on that side of the top, so the barrier from that dip is higher.", "HSE06": 0.0, "HISS": 0.0, "r²SCAN": 0.0}], "agreement": {"margin": 0.05, "all methods": {"on_each_member's_sign": {"agree": 0, "disagree": 0, "too_close_to_tell": 2}, "on_each_pair's_order": {"agree": 0, "disagree": 0, "too_close_to_tell": 1}}, "HISS against HSE06": {"on_each_member's_sign": {"agree": 0, "disagree": 0, "too_close_to_tell": 2}, "on_each_pair's_order": {"agree": 0, "disagree": 0, "too_close_to_tell": 1}, "mean_difference": 0.0, "mean_absolute_difference_as_percent_of_the_mean_size": null, "mean_absolute_difference_in_changes_between_members_as_percent_of_their_mean_size": null}, "r²SCAN against HSE06": {"on_each_member's_sign": {"agree": 0, "disagree": 0, "too_close_to_tell": 2}, "on_each_pair's_order": {"agree": 0, "disagree": 0, "too_close_to_tell": 1}, "mean_difference": 0.0, "mean_absolute_difference_as_percent_of_the_mean_size": null, "mean_absolute_difference_in_changes_between_members_as_percent_of_their_mean_size": null}}}, {"quantity": "the reaction energy, in eV", "methods_and_checks": [{"for": ["0%: a dangling bond on N, backed by three Ga, with GaN"], "about": "Plane-wave PAW DFT, with waves that fade out about a cutoff of 510 eV and end at 561, the one k-point (¼, ¼, ¼) and 0.01 eV of Gaussian smearing. A learned potential proposed each route, and r²SCAN and HSE06 each relaxed its ends and its elastic band, unless a member's note says otherwise. The other hybrids are single points on HSE06's path, and the other functionals on r²SCAN's. Each member has its own lowest route, so the partner atoms can differ, as well as what the series changes. A route has a start and an end. Each is this route's own local minimum, with the reactants or the products side by side, and their lowest form can lie well under it. A site alone was relaxed once from the clean stack's structure, with no search for lower forms. Against 10 measured activation energies of H₂'s reaction with dangling bonds and of the H's loss, with zero-point terms, HSE06 was 0.35 eV off on average (16% of their size). That missed our marks, but beat predicting no change between like cases. The others' mean misses were: HISS 0.36 eV (17%), r²SCAN 0.39 eV (18%). At the Si and Ge of a channel, its barriers counted from H₂ in the gas were on average 0.33 eV too low (21%), and its energies to free an H atom 0.48 eV too high (18%). Some of the measured barriers count from H₂ dissolved in the oxide, which could move that first error by 0.1 eV (6%) either way. Those are all in Si, SiGe, SiC or SiO₂, and no other material's, passivant's or step's energy was checked. For Si₃N₄ on the polar faces of GaN, the HSE06 barrier for holes from amorphous Si₃N₄ into GaN, at its (0001) face, is 0.10 eV (23%) over the median of 4 laboratories' measurements, which span 1.6 eV. For Si₃N₄ on the polar faces of GaN, the HSE06 barrier for holes from GaN into amorphous Si₃N₄, at its (000-1) face, is 0.51 eV (11% of the latter layer's calculated gap) under the median of 2 laboratories' measurements. At the nitride's K centre (a dangling bond on Si with three N behind it), HSE06 had the neutral's spin on that Si, as measured, at 6 of 6 sites, and the measured negative U at 2 of 6 sites (with no value at 1). The mean of its two levels was 1.22 eV too low (27% of the gap). This is no independent check. "}, {"for": ["25%: a dangling bond on N, backed by two Ga and one Al, with Al₀.₂₅Ga₀.₇₅N"], "about": "Plane-wave PAW DFT, with waves that fade out about a cutoff of 510 eV and end at 561, the one k-point (¼, ¼, ¼) and 0.01 eV of Gaussian smearing. A learned potential proposed each route, and r²SCAN and HSE06 each relaxed its ends and its elastic band, unless a member's note says otherwise. The other hybrids are single points on HSE06's path, and the other functionals on r²SCAN's. Each member has its own lowest route, so the partner atoms can differ, as well as what the series changes. A route has a start and an end. Each is this route's own local minimum, with the reactants or the products side by side, and their lowest form can lie well under it. A site alone was relaxed once from the clean stack's structure, with no search for lower forms. Against 10 measured activation energies of H₂'s reaction with dangling bonds and of the H's loss, with zero-point terms, HSE06 was 0.35 eV off on average (16% of their size). That missed our marks, but beat predicting no change between like cases. The others' mean misses were: HISS 0.36 eV (17%), r²SCAN 0.39 eV (18%). At the Si and Ge of a channel, its barriers counted from H₂ in the gas were on average 0.33 eV too low (21%), and its energies to free an H atom 0.48 eV too high (18%). Some of the measured barriers count from H₂ dissolved in the oxide, which could move that first error by 0.1 eV (6%) either way. Those are all in Si, SiGe, SiC or SiO₂, and no other material's, passivant's or step's energy was checked. For Si₃N₄ on the polar faces of Al₀.₂₅Ga₀.₇₅N, the HSE06 barrier for holes from Al₀.₂₅Ga₀.₇₅N into amorphous Si₃N₄, at its (0001) face, is 0.83 eV (19% of the latter layer's calculated gap) under one laboratory's measurement. For Si₃N₄ on the polar faces of Al₀.₂₅Ga₀.₇₅N, the HSE06 barrier for electrons from Al₀.₂₅Ga₀.₇₅N into amorphous Si₃N₄, at its (0001) face, is 0.70 eV (94%) over one laboratory's measurement. At the nitride's K centre (a dangling bond on Si with three N behind it), HSE06 had the neutral's spin on that Si, as measured, at 6 of 6 sites, and the measured negative U at 2 of 6 sites (with no value at 1). The mean of its two levels was 1.22 eV too low (27% of the gap). This is no independent check. "}], "members": [{"member": "0%: a dangling bond on N, backed by three Ga, with GaN", "note": "In HSE06 and r²SCAN the step between the relaxed ends differs from its name, as Si204–N237 also breaks and N14–Si204 also forms. In HSE06 and r²SCAN the end reacted as it relaxed, so it was relaxed again with N14–H293 and N7–H294 held apart, at about a learned potential's distance. It is no minimum, and energies that count from it depend on that distance. In HSE06 the end's H₂ is stretched, so it is bound to the site and not free. In HSE06 and r²SCAN the program warned that the band's barrier is doubtful. In HSE06 and r²SCAN no point of the path is higher than its end, which stands for the top. In HSE06 and r²SCAN the path from the end has to climb at least 1.46 eV out of a well past the top, which is more than its barrier. So no rate is given that way. In HSE06 and r²SCAN the path passes a well of at least 1.46 eV, so it is more than one step, and only one of its tops was climbed. In HSE06 the path dips at least 0.43 eV under its start on that side of the top, so the barrier from that dip is higher. In r²SCAN the path dips at least 0.45 eV under its start on that side of the top, so the barrier from that dip is higher.", "HSE06": 4.67, "HISS": 5.05, "r²SCAN": 4.08}, {"member": "25%: a dangling bond on N, backed by two Ga and one Al, with Al₀.₂₅Ga₀.₇₅N", "note": "In HSE06 and r²SCAN the step between the relaxed ends differs from its name, as Si204–N237 also breaks and N14–Si204 also forms. In HSE06 and r²SCAN the end reacted as it relaxed, so it was relaxed again with N14–H293 and N7–H294 held apart, at about a learned potential's distance. It is no minimum, and energies that count from it depend on that distance. In HSE06 the end's H₂ is stretched, so it is bound to the site and not free. In HSE06 and r²SCAN the program warned that the band's barrier is doubtful. In HSE06 and r²SCAN no point of the path is higher than its end, which stands for the top. In HSE06 the path from the end has to climb at least 1.44 eV out of a well past the top, which is more than its barrier. So no rate is given that way. In HSE06 the path passes a well of at least 1.44 eV, so it is more than one step, and only one of its tops was climbed. In HSE06 the path dips at least 0.45 eV under its start on that side of the top, so the barrier from that dip is higher. In r²SCAN the path from the end has to climb at least 1.31 eV out of a well past the top, which is more than its barrier. So no rate is given that way. In r²SCAN the path passes a well of at least 1.31 eV, so it is more than one step, and only one of its tops was climbed. In r²SCAN the path dips at least 0.46 eV under its start on that side of the top, so the barrier from that dip is higher.", "HSE06": 4.68, "HISS": 5.09, "r²SCAN": 4.03}], "agreement": {"margin": 0.05, "all methods": {"on_each_member's_sign": {"agree": 2, "disagree": 0}, "on_each_pair's_order": {"agree": 0, "disagree": 0, "too_close_to_tell": 1}}, "HISS against HSE06": {"on_each_member's_sign": {"agree": 2, "disagree": 0}, "on_each_pair's_order": {"agree": 0, "disagree": 0, "too_close_to_tell": 1}, "mean_difference": 0.395, "mean_absolute_difference_as_percent_of_the_mean_size": 8.4, "mean_absolute_difference_in_changes_between_members_as_percent_of_their_mean_size": null}, "r²SCAN against HSE06": {"on_each_member's_sign": {"agree": 2, "disagree": 0}, "on_each_pair's_order": {"agree": 0, "disagree": 0, "too_close_to_tell": 1}, "mean_difference": -0.62, "mean_absolute_difference_as_percent_of_the_mean_size": 13.3, "mean_absolute_difference_in_changes_between_members_as_percent_of_their_mean_size": null}}}]}